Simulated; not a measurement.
{"series": "Ru(tmm)(CO)2* → Ru(CO)2* + tmm* (tmm is trimethylenemethane, C4H6) on Ru(0001)", "what_changes": "the layer that covers the face", "about": "These values are gathered from the members' own records, and the series may have further members that aren't given here. A pair of members is compared in the methods that have both. The methods disagree on it if two put it in opposite orders, each by more than any stated margin, and it's otherwise too close to tell if one is within that margin. Signs are counted likewise. A percentage is null where the mean size is within the margin. Agreement between methods doesn't show that they're right.", "quantities": [{"quantity": "the top above the reactants, in eV", "methods_and_checks": ["Plane-wave PAW DFT. rev-vdW-DF2 made the structures and vibrations, from starts that learned potentials proposed, and r²SCAN+rVV10, optB88-vdW and RPBE are single points on those structures. optB88-vdW is close kin to rev-vdW-DF2, so their agreement shows little. RPBE has no dispersion, so it binds large fragments too weakly, to the slab and to each other. A star marks what is adsorbed. Energies are electronic, with no zero-point energy unless they say so. PET-MAD ran with D3 dispersion. A covered cell keeps its whole layer, and no barrier to getting through that is counted. Against 15 barriers of small molecules on Ru, Rh, Ir and NiAl, derived from measurements (three are those of functionals that match molecular beams, one of them RPBE), the mean absolute error was 0.41 eV (46% of the mean size) in rev-vdW-DF2, 0.50 (55%) in r²SCAN+rVV10, 0.35 (39%) in optB88-vdW and 0.16 (18%) in RPBE. On average rev-vdW-DF2 put the 7 from the gas 0.56 eV (77%) too low, the 5 splittings on the surface 0.29 eV (31%) too low and the 3 recombinations 0.28 eV (22%) too high. In rev-vdW-DF2, 29 differences between them of over 0.2 eV (0.87 on average) were 58% off, and 86% had the right sign. So rev-vdW-DF2 missed our pass mark (0.2 eV and 25%, with differences under 50% off and 85% right in sign). RPBE met it. Trends between faces are barely tested. No measured case had a halogen, a precursor or a large ligand, or was on Mo or a silicide. That check is of clean faces. Among spectators only two values were checked, water's binding among O on Ru and CO's barrier to burning among O on Rh (with 0.44 of a layer, against the measured 0.5), and the mean absolute error was 0.18 eV (20% of the mean size) in rev-vdW-DF2, 0.33 (37%) in r²SCAN+rVV10, 0.18 (21%) in optB88-vdW and 0.27 (30%) in RPBE. These are too few for a pass."], "members": [{"member": "none", "rev-vdW-DF2": 0.55, "r²SCAN+rVV10": 0.51, "optB88-vdW": 0.65, "RPBE": 0.9}, {"member": "O*, 10 in the cell, or 9.8 a nm²", "note": "Its own record lists doubts. ", "r²SCAN+rVV10": 3.23, "optB88-vdW": 3.42, "RPBE": 4.05}]}]}